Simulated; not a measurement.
{"formula": "Zr2TiNi2Pd2As4", "space_group": "Pm", "property": "electric field gradients and quadrupole couplings", "method": {"name": "r²SCAN", "program": "our DFT code", "known_error": "In our tests on 74 crystals, 83 quadrupole couplings of various elements lay typically 10% from the measured ones, and within 25% four times in five, though small ones can be far off."}, "notes": ["The gradients are for atoms at rest. Vzz is the tensor's principal value of largest size. A coupling is the size of eQVzz/h, for the isotope's tabulated quadrupole moment Q (Stone, IAEA, INDC(NDS)-0833, 2021). A site's number counts its element's sites in the structure's order."], "caution": "Some of these results are doubtful; see the notes after them.", "values": {"sites": {"Zr1": {"Vzz_1e21_V_per_m2": -2.49, "asymmetry": 0.42, "isotope": "91Zr", "quadrupole_coupling_size_MHz": 10.6, "highest_NQR_line_MHz": 3.07}, "Zr2": {"Vzz_1e21_V_per_m2": 4.54, "asymmetry": 0.81, "isotope": "91Zr", "quadrupole_coupling_size_MHz": 19.3, "highest_NQR_line_MHz": 5.27}, "Ti": {"Vzz_1e21_V_per_m2": -1.33, "asymmetry": 0.47, "isotope": "49Ti", "quadrupole_coupling_size_MHz": 7.93, "highest_NQR_line_MHz": 1.66}, "Ni1": {"Vzz_1e21_V_per_m2": 3.27, "asymmetry": 0.36, "isotope": "61Ni", "quadrupole_coupling_size_MHz": 12.8, "highest_NQR_line_MHz": 6.54}, "Ni2": {"Vzz_1e21_V_per_m2": 1.66, "asymmetry": 0.1, "isotope": "61Ni", "quadrupole_coupling_size_MHz": 6.49, "highest_NQR_line_MHz": 3.25}, "Pd1": {"Vzz_1e21_V_per_m2": null}, "Pd2": {"Vzz_1e21_V_per_m2": null}, "As1": {"Vzz_1e21_V_per_m2": -14.1, "asymmetry": 0.79, "Vzz_axis": "towards a neighbouring Zr", "isotope": "75As", "quadrupole_coupling_size_MHz": 106, "highest_NQR_line_MHz": 58.1}, "As2": {"Vzz_1e21_V_per_m2": -4.91, "asymmetry": 0.15, "Vzz_axis": "along b", "isotope": "75As", "quadrupole_coupling_size_MHz": 36.9, "highest_NQR_line_MHz": 18.5}, "As3": {"Vzz_1e21_V_per_m2": 7.11, "asymmetry": 0.51, "Vzz_axis": "at 27° to its shortest bond (to Ni)", "isotope": "75As", "quadrupole_coupling_size_MHz": 53.5, "highest_NQR_line_MHz": 27.9}, "As4": {"Vzz_1e21_V_per_m2": 9.95, "asymmetry": 0.37, "Vzz_axis": "towards a neighbouring Ni", "isotope": "75As", "quadrupole_coupling_size_MHz": 74.8, "highest_NQR_line_MHz": 38.2}}}, "structure": {"cell": {"a": 6.469, "b": 3.826, "c": 7.472, "beta": 90.72}, "sites": [["Zr", "1a", 0, 0, 0], ["Zr", "1b", 0.4436, 0.5, 0.5035], ["Ti", "1a", 0.5081, 0, 0.8775], ["Ni", "1b", 0.3401, 0.5, 0.1299], ["Ni", "1b", 0.8215, 0.5, 0.7476], ["Pd", "1a", 0.1216, 0, 0.6215], ["Pd", "1a", 0.6089, 0, 0.2527], ["As", "1a", 0.2117, 0, 0.2987], ["As", "1a", 0.7315, 0, 0.5828], ["As", "1b", 0.2284, 0.5, 0.8263], ["As", "1b", 0.7126, 0.5, 0.053]], "relaxed_in": "r²SCAN", "starting_structure": "a calculated one from the Open Quantum Materials Database"}, "ground_state": {"method": "r²SCAN", "program": "our DFT code", "energy_above_hull_meV_per_atom": 35, "magnetic_order": "none"}, "notes_on_the_results": {"notes": ["In 10²¹ V/m², Vzz comes out as −4.67 (asymmetry 0.59) at Pd1 and −2.73 (asymmetry 0.33) at Pd2. That isn't given as a value, since it's what is left of large parts that cancel, on which our codes have disagreed.", "By Löwdin's projections, As1's p orbital along the axis of Vzz holds 1.35 electrons, and the two across it 1.23 each on average; As3's p orbital along the axis of Vzz holds 1.29 electrons, and the two across it 1.32 each on average; As4's p orbital along the axis of Vzz holds 1.25 electrons, and the two across it 1.33 each on average. These counts move charge from anions to cations, so they compare only between sites with like neighbours, and to about 0.03 electron. In our tests an imbalance of under 0.2 electron followed the gradient poorly.", "The gradient at Ni1 and Ni2 is less sure than the known error says. In our repeats of gradients over 0.3 × 10²¹ V/m² that passed our other checks, our DFT code's and VASP's sizes differed by over a quarter at 17 of 48 sites of Ni and 12 of 44 of Ir, against 4% of all others.", "At Zr1, Zr2, Ti, Ni1 and Ni2, a coarser mesh of k-points may change the gradient by up to a quarter, or by 0.04 × 10²¹ V/m² where it is small.", "Where the asymmetry is near 1, Vzz's sign and axis say little."]}, "run_times": {"this_property": ["Our DFT code, r²SCAN single point with electric field gradients, 2 runs (11 atoms): 34 s (480 k-points) and 41 s (1,008 k-points) on 16 vCPUs.", "Our DFT code, r²SCAN single point (11 atoms, 480 k-points): 56 s on 16 vCPUs (Intel Xeon).", "Together these used 35 vCPU-minutes."]}}